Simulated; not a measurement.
{"formula": "NaNpSe2", "space_group": "R-3m", "property": "Mössbauer parameters", "of": {"nucleus": "237Np"}, "method": {"name": "r²SCAN+rVV10", "program": "dft", "known_error": "In our tests its isomer shifts missed 6 measured ones by 6 mm/s on average, of a range of 92."}, "notes": ["The parameters are for atoms at rest. They are calculated with harder PAW data than usual. Velocities are for the γ ray of 59.54 keV. The coupling is eQVzz, for the ground level's tabulated quadrupole moment Q of +3886 mb (Stone, IAEA, INDC(NDS)-0833, 2021).", "The isomer shift is against NpAl₂, from the density at the nucleus by a straight line that is fitted to the measured shifts of 6 sites. So few sites, of which only one is in a metal, make the known error itself unsure. The one of Np(VI) was missed by 16 mm/s when it was left out of the fit. We haven't compared this nucleus's calculated couplings with measured ones.", "Spin–orbit coupling is left out, which can move the gradients at and beside Np. In our tests it moved some heavy elements' by next to nothing, and Bi's in Bi₂Se₃ by over half.", "The gradients are those of the magnetic state, whose order, uneven filling of the orbitals or slight distortion can give a site a gradient or an asymmetry that the structure's symmetry forbids.", "The remaining notes are on the crystal's structure and ground state.", "A partly filled 5f shell has several states in r²SCAN, and a calculation can end in one that is up to 0.1 eV per atom above the lowest, with another gap and another ranking of the magnetic orders.", "The ground state's moments on neptunium are the spins alone, without the orbital moments that spin–orbit coupling brings. The real moments on neptunium, and their order, may be quite different, or they may vanish.", "r²SCAN puts the filled 5f levels of neptunium too high and the empty ones too low, so the real gap may be much wider than r²SCAN's.", "The ground state's two gaps alone don't show whether spin–orbit coupling has inverted the bands.", "With spin–orbit coupling a gap in r²SCAN+rVV10 is usually too narrow, unless the bands are inverted, so it needn't be nearer the real one than the gap without.", "r²SCAN+rVV10 can choose the wrong magnetic order, or give one to a crystal that really has none."], "caution": "The crystal's structure or ground state is in some doubt; see the notes after the results.", "structure": {"cell": {"a": 4.235, "c": 20.599}, "sites": [["Na", "3a", 0, 0, 0], ["Np", "3b", 0, 0, 0.5], ["Se", "6c", 0, 0, 0.2464]], "relaxed_in": "r²SCAN+rVV10", "starting_structure": "a calculated one from the Alexandria database"}, "values": {"sites": {"Np": {"isomer_shift_mm_per_s": 23, "quadrupole_coupling_mm_per_s": null}}}, "ground_state": {"method": "r²SCAN+rVV10", "program": "dft", "energy_above_hull_meV_per_atom": 0, "magnetic_order": "ferromagnetic", "kind_of_order_is_decided_in_this_method": false}, "notes_on_the_results": {"notes": ["At Np the calculation gives a quadrupole coupling eQVzz of +13.01 mm/s, from Vzz = +6.65 at 63° to its shortest bond (to Se) and η = 0.05, with Vzz in 10²¹ V/m².", "No quadrupole coupling is given as a value, since the f shell may be partly filled, and this calculation can't be relied on for which of its orbitals are filled.", "No hyperfine field is given, since at Np it usually comes mostly from the 5f electrons' orbital moment, which needs spin–orbit coupling.", "The remaining notes are on the crystal's structure and ground state.", "The magnetic order is undecided, since the lowest states are too close to rank with confidence."]}, "run_times": {"this_property": ["r²SCAN+rVV10 single point with electric field gradients (4 atoms, 375 k-points, spin-polarised, 800 eV cutoff): 7.5 min on 4 vCPUs (Intel Xeon)."]}}